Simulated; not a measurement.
{"formula": "ZrCoSi2", "space_group": "Immm", "property": "optical response and colour of a metal", "method": {"name": "r²SCAN", "program": "dft", "known_error": "In our tests on 21 metals, its reflectance near 633 nm missed the measured one by 4 percentage points in the median, but by 19 to 28 in copper, TiN and AuAl₂, and in an earlier test by 38 in VN."}, "notes": ["The spectrum is that of independent particles, without local fields or spin–orbit coupling. The free electrons' damping isn't calculated, but taken as 0.1 eV. The transitions between bands are smeared by 0.1 eV, and their lifetimes, which would smooth peaks and dips, are left out.", "A reflectance is a flat surface's at normal incidence, and the colour is that of its mirror reflection in daylight. They and ε are means over polarisations. The film is free-standing and has that mean ε, and the sunlight is AM1.5G. The sphere is far smaller than the wavelength, and a value for a range is a mean over photon energy.", "The lowest plasmon is taken as the first energy at which ε₁ rises through zero with an ε₂ under 2, or under 5 if that zero is sharp. The strongest peak of energy loss can lie far higher. Over 8 eV ε₁ often grazes zero, so the plasmon can be many eV wide, and another zero could have counted. Its energy hasn't been tested against measurement.", "The remaining notes are on the crystal's structure and ground state.", "r²SCAN puts the magnetic metals Cr, Fe and Co too low in energy beside many of their compounds, so one that has been made can seem unstable, most of all where that element is among its competing phases."], "structure": {"cell": {"a": 3.862, "b": 8.102, "c": 14.879}, "sites": [["Zr", "4g", 0, 0.2324, 0], ["Zr", "4i", 0, 0, 0.2055], ["Co", "8l", 0, 0.2488, 0.3542], ["Si", "4i", 0, 0, 0.4182], ["Si", "4j", 0.5, 0, 0.0771], ["Si", "8l", 0, 0.3359, 0.2004]], "relaxed_in": "r²SCAN", "starting_structure": "a calculated one from the Alexandria database"}, "values": {"unscreened_plasma_energy_of_free_electrons_eV": 2.9, "least_unscreened_plasma_energy_over_polarisations_eV": 2.64, "polarisation_of_plasmon_and_onset": "along a", "lowest_plasmon_eV": 19.41, "interband_onset_eV": null, "reflectance_percent": {"450 nm": 47, "550 nm": 48, "633 nm": 47, "650 nm": 46}, "permittivity_at_633_nm": {"ε1": 14, "ε2": 19}, "interband_ε2": {"0.5 eV": 40, "0.75 eV": 33, "1 eV": 26, "1.25 eV": 21, "1.5 eV": 15, "2 eV": 19, "3 eV": 19, "5 eV": 13}, "colour_CIELAB": {"L*": 75, "a*": -1, "b*": 1, "C*": 2}, "sunlight_absorbed_by_an_opaque_piece_percent": 50, "daylight_through_a_10_nm_film_percent": 22, "width_of_hyperbolic_range_eV": 0.0, "absorption_of_a_small_sphere_in_water_um2_per_um3": {"400 to 700 nm": 9.5, "700 to 1350 nm": 5.5}, "mean_interband_ε2_from_800_to_2500_nm": 26}, "ground_state": {"method": "r²SCAN", "program": "dft", "energy_above_hull_meV_per_atom": 34, "magnetic_order": "none"}, "notes_on_the_results": {"notes": ["The free electrons' plasma energy is 2.90 eV (3.2 along a, 2.6 along b and 2.8 along c). The plasmon is given for light polarised along a, where the crystal conducts best. That polarisation's ε₁ first rises through zero at 0.60 eV, but with an ε₂ of 39 that is too damped to count as a plasmon. The lowest zero that is sharp, or has little loss, is the plasmon at 19.41 eV.", "Up to 8 eV, the mean ε₂ of the transitions between bands has a local peak of 20 at 2.2 eV. For light polarised along a, the ε₂ of the transitions between bands is already over 1 at 0.3 eV, the lowest energy that is looked at, so no onset is given. A clear window, in which it stays under 1 just above the plasmon, is looked for only where the plasmon lies under 5 eV.", "At 633 nm, depending on the polarisation, it reflects 49% along a, 42% along b and 51% along c, a contrast of 9 points.", "Between 0.5 and 5 eV, a small sphere of it in water absorbs with its most prominent peak at 1.48 eV, where its cross-section for each volume is 6.9 μm² per μm³ and ε is 4.2 + 16i for the polarisation that absorbs most. By 5 eV that cross-section has risen further, to 39. The sphere's plasmon needs ε₁ near −3.5 and a small ε₂.", "From 4.06 eV to 4.48 eV, ε₁ is negative for one polarisation and positive for another, and that is the widest of several such stretches. But to count as hyperbolic it has to be larger in size than ε₂ in both, and no such range is 0.05 eV wide. Within that stretch it comes nearest at 4.24 eV, where ε is 2.6 + 13i along a, −0.69 + 15i along b and 0.27 + 14i along c."]}, "run_times": {"this_property": ["r²SCAN single point with independent-particle optics (16 atoms, 288 k-points, 144-point k-mesh for the optics, 187 bands, k·p interpolation between the k-points): 48 s on 16 vCPUs (AMD EPYC)."]}}